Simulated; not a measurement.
{"formula": "CsScAmSe5", "space_group": "Cmcm", "property": "Bader charges", "method": {"name": "r²SCAN+rVV10, with Bader's analysis of the density", "program": "our DFT code", "known_error": "In our tests on over 100 crystals, our DFT code's and VASP's mean charges of an element differed by 0.01 e in the median, and by about 0.3 e at most, in perchlorates, where our DFT code's match a calculation with all the electrons."}, "notes": ["Sites are numbered by element in the order of the structure's list, and are given only where an element's atoms differ by 0.05 e or more.", "A Bader charge is not an oxidation state: in a salt it's usually smaller, and in an alloy it also counts how the atoms share the space.", "Our own script averages the atoms' charges, and gives any maximum of the density on a bond between two like atoms of a non-metal or metalloid to those atoms.", "Electrons between the atoms, as in an electride, count as an atom's unless the density has a maximum there.", "The values leave out spin–orbit coupling.", "The remaining notes are on the crystal's structure and ground state.", "Nearly all the compounds of Am from which the hull is built are copies of like elements' compounds, so a missing competing phase is likelier than usual.", "A partly filled 5f shell has several states in r²SCAN, and a calculation can end in one that is up to 0.1 eV per atom above the lowest, with another gap and another ranking of the magnetic orders. In our tests against measurement, r²SCAN bound trivalent americium too weakly, by about 0.8 eV for each Am atom, and tetravalent by 0.4. So it can make americium divalent where it really isn't.", "The ground state's moments on americium are the spins alone, without the orbital moments that spin–orbit coupling brings. In trivalent americium, the usual kind, the orbital moment cancels the spin, so americium may really have no moment.", "r²SCAN puts the filled 5f levels of americium too high and the empty ones too low, which can close a gap.", "r²SCAN+rVV10 can give a metal moments that are too large, or that the real one lacks, and can choose the wrong order."], "caution": "The crystal's structure or ground state is in some doubt; see the notes after the results.", "structure": {"cell": {"a": 4.019, "b": 21.352, "c": 10.677}, "sites": [["Cs", "4c", 0, 0.1624, 0.25], ["Sc", "4a", 0, 0, 0], ["Am", "4c", 0, 0.3884, 0.25], ["Se", "4c", 0, 0.9879, 0.25], ["Se", "8f", 0, 0.1998, 0.6408], ["Se", "8f", 0, 0.4141, 0.516]], "relaxed_in": "r²SCAN+rVV10", "starting_structure": "a guess, made by putting other elements into another crystal's structure, with its cell estimated from like compounds, by learned potentials and a fit to DFT's volumes"}, "values": {"mean_charges_e": {"Cs": 0.8, "Sc": 1.8, "Am": 1.66, "Se": -0.85}, "charges_of_unlike_sites_e": {"Se1": -1.16, "Se2": -0.45, "Se3": -1.09}, "mean_basin_volumes_Å3": {"Cs": 35.5, "Sc": 10.8, "Am": 19.4, "Se": 32.7}}, "ground_state": {"method": "r²SCAN+rVV10", "program": "our DFT code", "energy_above_hull_meV_per_atom": 44, "magnetic_order": "antiferromagnetic", "kind_of_order_is_decided_in_this_method": false}, "notes_on_the_results": {"notes": ["The remaining notes are on the crystal's structure and ground state.", "The magnetic order is undecided, since the lowest states are too close to rank with confidence.", "Spin–orbit coupling takes the ground state's density of states at the Fermi level from 0.33 to 0.46 per eV per atom."]}, "run_times": {"this_property": ["Our DFT code, r²SCAN+rVV10 single point with Bader charges (32 atoms, 96 k-points, spin-polarised): 4.4 min on 16 vCPUs (Intel Xeon)."]}}